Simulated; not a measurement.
{"formula": "Cd2VCl6", "space_group": "R-3", "property": "electric field gradients and quadrupole couplings", "method": {"name": "r²SCAN+U+rVV10 (U = 1 eV on V)", "program": "dft", "known_error": "In our tests on 74 crystals, none a known magnet or with a U, 83 quadrupole couplings lay typically 10% from the measured ones, but small ones can be far off, and in four salts with nearly degenerate d orbitals Fe's Mössbauer splittings were mostly 1.6 to 3 times too large."}, "notes": ["The gradients are for atoms at rest. Vzz is the tensor's principal value of largest size. A coupling is the size of eQVzz/h, for the isotope's tabulated quadrupole moment Q (Stone, IAEA, INDC(NDS)-0833, 2021).", "The gradients are those of the magnetic state, whose order, uneven filling of the orbitals or slight distortion can give a site a gradient or an asymmetry that the structure's symmetry forbids. Where it makes a site's atoms differ, the largest is given. An NQR line leaves out the hyperfine field of that order, which would split it.", "The remaining notes are on the crystal's structure and ground state.", "In our tests on five chlorides and bromides, the gap in r²SCAN with a U was up to 1.5 eV too narrow.", "r²SCAN+U+rVV10 can choose the wrong magnetic order, or give one to a crystal that really has none."], "values": {"sites": {"Cd": {"Vzz_1e21_V_per_m2": 2.92, "asymmetry": 0.0}, "V": {"Vzz_1e21_V_per_m2": -0.198, "asymmetry": 0.01, "isotope": "51V", "quadrupole_coupling_size_MHz": 0.249, "highest_NQR_line_MHz": 0.053}, "Cl": {"Vzz_1e21_V_per_m2": 7.38, "asymmetry": 0.57, "Vzz_axis": "at 35° to its shortest bond (to V)", "isotope": "35Cl", "quadrupole_coupling_size_MHz": 14.6, "highest_NQR_line_MHz": 7.68}}}, "structure": {"cell": {"a": 6.434, "c": 17.852}, "sites": [["Cd", "6c", 0, 0, 0.1901], ["V", "3a", 0, 0, 0], ["Cl", "18f", 0.0215, 0.3192, 0.084]], "relaxed_in": "r²SCAN+U+rVV10 (U = 1 eV on V)", "starting_structure": "a calculated one from the Alexandria database"}, "ground_state": {"method": "r²SCAN+U+rVV10", "program": "dft", "energy_above_hull_meV_per_atom": 48, "magnetic_order": "antiferromagnetic"}, "notes_on_the_results": {"notes": ["By Löwdin's projections, Cl's p orbital along the axis of Vzz holds 1.80 electrons, and the two across it 1.91 each on average. These counts move charge from anions to cations, so they compare only between sites with like neighbours, and to about 0.03 electron. In our tests an imbalance of under 0.2 electron followed the gradient poorly."]}, "run_times": {"this_property": ["r²SCAN+U+rVV10 single point with electric field gradients (18 atoms, 108 k-points, spin-polarised): 68 s on 16 vCPUs (Intel Xeon).", "r²SCAN+U+rVV10 single point (18 atoms, 108 k-points, spin-polarised): 83 s on 16 vCPUs (Intel Xeon).", "Together these used 40 vCPU-minutes."]}}